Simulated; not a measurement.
{"formula": "Sc5Se4S", "space_group": "I4/m", "property": "electric field gradients and quadrupole couplings", "method": {"name": "r²SCAN", "program": "dft", "known_error": "In our tests on 74 crystals, 83 quadrupole couplings of various elements lay typically 10% from the measured ones, and within 25% four times in five, though small ones can be far off."}, "notes": ["The gradients are for atoms at rest. Vzz is the tensor's principal value of largest size. A coupling is the size of eQVzz/h, for the isotope's tabulated quadrupole moment Q (Stone, IAEA, INDC(NDS)-0833, 2021). A site's number counts its element's sites in the structure's order."], "caution": "Some of these results are doubtful; see the notes after them.", "structure": {"cell": {"a": 8.586, "c": 5.397}, "sites": [["Sc", "2a", 0, 0, 0], ["Sc", "8h", 0.2261, 0.4062, 0], ["Se", "8h", 0.0937, 0.6969, 0], ["S", "2b", 0, 0, 0.5]], "relaxed_in": "r²SCAN", "starting_structure": "a calculated one from the Alexandria database"}, "values": {"sites": {"Sc1": {"Vzz_1e21_V_per_m2": -0.14, "asymmetry": 0.0, "Vzz_axis": "along c (towards a neighbouring S)", "isotope": "45Sc", "quadrupole_coupling_size_MHz": 0.749, "highest_NQR_line_MHz": 0.16}, "Sc2": {"Vzz_1e21_V_per_m2": -0.93, "asymmetry": 0.33, "Vzz_axis": "at right angles to c (towards a neighbouring S)", "isotope": "45Sc", "quadrupole_coupling_size_MHz": 4.94, "highest_NQR_line_MHz": 1.05}, "Se": {"Vzz_1e21_V_per_m2": 2.02, "asymmetry": 0.12}, "S": {"Vzz_1e21_V_per_m2": 2.55, "asymmetry": 0.0, "isotope": "33S", "quadrupole_coupling_size_MHz": 4.28, "highest_NQR_line_MHz": 2.14}}}, "ground_state": {"method": "r²SCAN", "program": "dft", "energy_above_hull_meV_per_atom": 36, "magnetic_order": "none"}, "notes_on_the_results": {"notes": ["At Se and S, a coarser mesh of k-points may change the gradient by up to a quarter, or by 0.04 × 10²¹ V/m² where it is small."]}, "run_times": {"this_property": ["r²SCAN single point with electric field gradients, 2 runs (10 atoms): 11 s (1,215 k-points) and 19 s (2,048 k-points) on 16 vCPUs (AMD EPYC)."]}}